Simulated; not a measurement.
{"material": "amorphous As₂₆Se₄₃S₃₁", "nominal_atomic_percent": {"As": 26.0, "S": 31.0, "Se": 43.0}, "how_its_cells_were_made": "A learned potential (a NEP) cooled 6 melts of about 100 atoms (starting temperature 1200 K) at 0.7 K/ps, under 0.3 GPa, and another, PET-MAD, annealed them. VASP, in r²SCAN+rVV10 without spin, then relaxed each glass's atoms and volume at 0 K. The melts were cooled under a load, which was chosen to bring six trial glasses near their measured densities. So fast a quench leaves more disorder than a real glass has, and the composition may really crystallise or unmix.", "cell": "Number 5 of 5. One cell's values scatter about the glass's.", "atoms_in_the_cell": {"As": 26, "S": 31, "Se": 43}, "structure": {"method": "A learned potential's quench, last relaxed in r²SCAN+rVV10 by our DFT code.", "cubic_cell_side_angstrom": 14.168, "positions_angstrom": {"As": [[2.53, 3.82, 12.08], [14.02, 5.54, 7.39], [0.19, 5.18, 14.09], [0.11, 12.03, 11.7], [9.86, 2.66, 9.52], [13.33, 10.83, 8.84], [11.88, 0.3, 8.49], [11.11, 3.5, 3.38], [0.44, 13.77, 2.2], [1.58, 2.45, 6.98], [5.96, 13.1, 6.4], [7.9, 5.2, 3.45], [12.45, 10.87, 2.21], [6.53, 5.96, 10.61], [0.9, 0.81, 13.39], [4.98, 14.0, 0.42], [7.81, 1.66, 7.15], [13.72, 8.77, 13.84], [4.67, 1.53, 3.3], [11.99, 12.68, 5.65], [8.93, 11.96, 5.04], [4.8, 3.07, 8.02], [1.94, 8.01, 5.45], [9.59, 8.29, 5.75], [5.03, 8.74, 3.35], [3.78, 9.34, 9.39]], "S": [[11.5, 8.59, 0.4], [12.42, 13.15, 2.32], [0.65, 2.55, 11.97], [6.66, 13.32, 10.9], [10.87, 10.51, 0.58], [9.95, 7.6, 10.48], [0.03, 1.59, 1.18], [9.74, 0.38, 9.29], [11.51, 0.63, 6.25], [9.26, 3.36, 7.43], [9.67, 10.01, 4.23], [12.67, 6.32, 9.15], [7.61, 11.69, 11.82], [3.79, 12.09, 3.52], [3.34, 9.72, 5.9], [3.42, 1.07, 1.45], [12.45, 10.89, 10.96], [9.04, 12.67, 2.87], [3.32, 1.32, 7.94], [0.04, 10.69, 0.73], [4.17, 7.42, 8.14], [0.36, 6.16, 12.03], [6.58, 2.3, 2.19], [7.88, 1.76, 3.73], [0.33, 9.25, 4.38], [6.5, 8.18, 5.03], [6.7, 11.39, 5.13], [8.57, 9.18, 7.62], [5.05, 12.53, 9.96], [3.2, 9.23, 14.14], [11.5, 11.79, 7.71]], "Se": [[1.31, 4.13, 8.71], [6.56, 8.21, 11.45], [5.76, 5.21, 12.78], [8.77, 8.13, 12.26], [6.51, 1.85, 9.21], [11.25, 2.84, 13.66], [0.31, 12.75, 5.62], [8.15, 7.21, 2.2], [3.45, 12.61, 13.29], [1.84, 8.79, 10.7], [0.56, 0.57, 4.44], [4.71, 10.64, 13.29], [9.62, 0.63, 3.01], [4.23, 6.02, 9.84], [3.73, 13.36, 5.34], [5.94, 7.45, 1.48], [0.34, 7.17, 1.3], [10.06, 9.42, 9.22], [4.11, 1.95, 11.9], [10.04, 13.46, 13.58], [5.93, 11.49, 8.19], [7.98, 12.38, 13.87], [10.7, 4.41, 1.18], [2.53, 4.56, 0.2], [12.89, 7.74, 4.45], [13.38, 4.09, 4.0], [5.98, 2.91, 13.0], [3.32, 7.1, 3.68], [2.41, 10.53, 7.73], [6.04, 2.86, 5.96], [12.24, 2.64, 9.17], [13.08, 13.98, 12.44], [9.44, 1.54, 12.97], [10.13, 5.49, 4.36], [3.02, 3.35, 3.48], [6.48, 6.02, 5.3], [11.89, 8.2, 6.56], [5.58, 12.6, 2.33], [12.77, 5.15, 10.98], [2.84, 4.13, 5.69], [0.65, 12.65, 9.39], [3.05, 7.79, 12.48], [12.83, 3.68, 6.33]]}}, "density": {"method": "The volume that VASP's r²SCAN+rVV10 gave after the learned potential's quench.", "known_error": "It was about 4% under the measured density in 32 chalcogenide glasses and films.", "g_per_cm3": 3.7}, "thermal_conductivity": {"method": "Calculated by the harmonic theory of Allen and Feldman, in r²SCAN+rVV10 without spin, by our plane-wave PAW DFT code. That relaxed the cell's atoms again at its volume, to 0.003 eV/Å, and found its force constants by perturbation theory, at 300 eV and Γ. They were interpolated to 4×4×4 wavevectors, with the long-ranged forces of the Born charges. A mode's diffusivity sums its couplings to the others by the heat flux, and we gave that sum's delta function a Gaussian's standard deviation of 0.45 meV, which is four spacings of the lower half of the modes. The modes have Bose–Einstein statistics, and the structure is frozen at every temperature. Anharmonicity, the long free paths of sound waves, any electrons' heat and a film's interfaces are left out.", "known_error": "It usually reads low, and it failed its check on changes. For about 35 chalcogenide glasses and films at room temperature, it gave a median of about 0.75 of the measured value, and 0.6 to 1.15 for eight in ten. Most bulk selenides read about 0.7, as did Ge₂Sb₂Te₅, the best-measured film, while one laboratory's films and two Te-rich glasses mostly read high. It followed the changes among bulk Ge–Ga–Se glasses, but among like tellurides it did worse than assuming none. Other temperatures are unchecked, and many such glasses soften or crystallise below 600 K.", "at_300_k_w_per_m_k": 0.143, "along_x_y_and_z_at_300_k_w_per_m_k": [0.149, 0.139, 0.141], "by_temperature_w_per_m_k": {"100 K": 0.13, "150 K": 0.137, "200 K": 0.14, "250 K": 0.142, "300 K": 0.143, "400 K": 0.144, "500 K": 0.144, "600 K": 0.145}}, "dielectric_response": {"method": "Perturbation theory in r²SCAN+rVV10 by our DFT code, on one shifted k-point, with the ions' part from the harmonic modes at Γ. One soft mode can dominate that part in a cell.", "known_error": "These weren't checked against measurements, and defect levels in a quenched cell's gap can inflate them. In 99 chalcogenide cells the electronic constant was a median 6% above that of a method in VASP, and the static one 9%.", "electronic_dielectric_constant": 6.81, "static_dielectric_constant": 8.73, "mean_born_charges_e": {"As": 1.76, "S": -0.91, "Se": -0.41}}, "notes_on_the_results": {"remarks": ["One melt gave no relaxation. The relaxation stalled."]}, "run_times": ["r²SCAN+rVV10 relaxation, perturbation theory with a field and Allen–Feldman sums in our DFT code (100 atoms): 888 s on 16 vCPUs (AMD EPYC)."]}